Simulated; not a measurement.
{"series": "H replaced by I (2/3 for each (1×1) cell), on H-ended (111) faces of the class: group IV", "what_changes": "the material, and with it the slab's cell and thickness", "about": "These values are gathered from the members' own records, and the series may have further members that aren't given here. A pair of members is compared in the methods that have both. The methods disagree on it if two put it in opposite orders, each by more than any stated margin, and it's otherwise too close to tell if one is within that margin. Signs are counted likewise. A percentage is null where the mean size is within the margin. Agreement between methods doesn't show that they're right.", "quantities": [{"quantity": "the mean energy of H(surface) + HI(g) → I(surface) + H₂(g), in eV", "methods_and_checks": ["r²SCAN+rVV10, on the lowest structures that a search on learned potentials and DFT's relaxations found. A mean or a change counts from the starting surface. RPBE, rev-vdW-DF2 and HSE06 are single points on the r²SCAN+rVV10 structures and lattice, and of those only rev-vdW-DF2 has dispersion. The cell keeps the untreated lattice, so a modified layer can be strained. Energies have no zero-point, thermal or spin–orbit terms, and none is a barrier. Against measurements, r²SCAN+rVV10 overbound atoms on metals by a mean 12% of their bonds (28% for halogens), where RPBE erred by 5%, and its shifts of levels were off by 38%. Both missed our marks. No binding energy was checked on a semiconductor."], "members": [{"member": "Ge(111), with one H on each top Ge atom, at 4.8 per nm²", "note": "The added atoms lie on the surface, and break none of its back bonds.", "r²SCAN+rVV10": -0.94, "RPBE": -0.56, "rev-vdW-DF2": -0.95, "HSE06": -0.65}, {"member": "Si(111), with one H on each top Si atom, at 5.2 per nm²", "note": "The added atoms lie on the surface, and break none of its back bonds.", "r²SCAN+rVV10": -0.85, "RPBE": -0.42, "rev-vdW-DF2": -0.84, "HSE06": -0.55}], "agreement": {"margin": 0.03, "all methods": {"on_each_member's_sign": {"agree": 2, "disagree": 0}, "on_each_pair's_order": {"agree": 1, "disagree": 0}}, "RPBE against r²SCAN+rVV10": {"on_each_member's_sign": {"agree": 2, "disagree": 0}, "on_each_pair's_order": {"agree": 1, "disagree": 0}, "mean_difference": 0.405, "mean_absolute_difference_as_percent_of_the_mean_size": 45.3, "mean_absolute_difference_in_changes_between_members_as_percent_of_their_mean_size": 55.6}, "rev-vdW-DF2 against r²SCAN+rVV10": {"on_each_member's_sign": {"agree": 2, "disagree": 0}, "on_each_pair's_order": {"agree": 1, "disagree": 0}, "mean_difference": 0.0, "mean_absolute_difference_as_percent_of_the_mean_size": 1.1, "mean_absolute_difference_in_changes_between_members_as_percent_of_their_mean_size": 22.2}, "HSE06 against r²SCAN+rVV10": {"on_each_member's_sign": {"agree": 2, "disagree": 0}, "on_each_pair's_order": {"agree": 1, "disagree": 0}, "mean_difference": 0.295, "mean_absolute_difference_as_percent_of_the_mean_size": 33.0, "mean_absolute_difference_in_changes_between_members_as_percent_of_their_mean_size": 11.1}}}, {"quantity": "the rise of the vacuum level over the slab's inside, in eV", "methods_and_checks": ["r²SCAN+rVV10, on the lowest structures that a search on learned potentials and DFT's relaxations found. A mean or a change counts from the starting surface. RPBE, rev-vdW-DF2 and HSE06 are single points on the r²SCAN+rVV10 structures and lattice, and of those only rev-vdW-DF2 has dispersion. The cell keeps the untreated lattice, so a modified layer can be strained. Energies have no zero-point, thermal or spin–orbit terms, and none is a barrier. Against measurements, r²SCAN+rVV10 overbound atoms on metals by a mean 12% of their bonds (28% for halogens), where RPBE erred by 5%, and its shifts of levels were off by 38%. Both missed our marks. No binding energy was checked on a semiconductor."], "members": [{"member": "Ge(111), with one H on each top Ge atom, at 4.8 per nm²", "r²SCAN+rVV10": 0.76, "RPBE": 0.67, "rev-vdW-DF2": 0.67, "HSE06": 0.8}, {"member": "Si(111), with one H on each top Si atom, at 5.2 per nm²", "r²SCAN+rVV10": 0.41, "RPBE": 0.32, "rev-vdW-DF2": 0.35, "HSE06": 0.46}], "agreement": {"margin": 0.03, "all methods": {"on_each_member's_sign": {"agree": 2, "disagree": 0}, "on_each_pair's_order": {"agree": 1, "disagree": 0}}, "RPBE against r²SCAN+rVV10": {"on_each_member's_sign": {"agree": 2, "disagree": 0}, "on_each_pair's_order": {"agree": 1, "disagree": 0}, "mean_difference": -0.09, "mean_absolute_difference_as_percent_of_the_mean_size": 15.4, "mean_absolute_difference_in_changes_between_members_as_percent_of_their_mean_size": 0.0}, "rev-vdW-DF2 against r²SCAN+rVV10": {"on_each_member's_sign": {"agree": 2, "disagree": 0}, "on_each_pair's_order": {"agree": 1, "disagree": 0}, "mean_difference": -0.075, "mean_absolute_difference_as_percent_of_the_mean_size": 12.8, "mean_absolute_difference_in_changes_between_members_as_percent_of_their_mean_size": 8.6}, "HSE06 against r²SCAN+rVV10": {"on_each_member's_sign": {"agree": 2, "disagree": 0}, "on_each_pair's_order": {"agree": 1, "disagree": 0}, "mean_difference": 0.045, "mean_absolute_difference_as_percent_of_the_mean_size": 7.7, "mean_absolute_difference_in_changes_between_members_as_percent_of_their_mean_size": 2.9}}}]}